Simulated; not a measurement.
{"formula": "Cd", "space_group": "P6_3/mmc", "property": "the elastic constants, and the bulk, shear and Young's moduli", "method": {"name": "small strains, starting from the crystal as relaxed in revPBE", "program": "our DFT code", "run_in": "revPBE", "as_run": ["Our DFT code strained the relaxed crystal, in revPBE."], "by_quantity": ["bulk modulus: revPBE, Hill's mean"], "in_general": "The cell is strained slightly along each independent direction, its atoms are relaxed, and the elastic constants are read from the stresses, in the ground state's own method and magnetic order. The moduli are Hill's means for a dense polycrystal at 0 K. They say how a perfect crystal gives at first, and nothing of when it yields or breaks. Our DFT code, VASP or ABINIT gives the forces and stresses, and our own scripts fit the constants to them. Outside our DFT code they also relax the atoms, and they correct VASP's stress for its cutoff."}, "notes": ["Our DFT code strained the relaxed crystal, in revPBE."], "structure": {"cell": {"a": 3.07, "c": 5.846}, "sites": [["Cd", "2c", "1/3", "2/3", 0.25]], "relaxed_in": "revPBE", "starting_structure": "a measured one from the Crystallography Open Database"}, "values": {"bulk_modulus_in_GPa": 34, "shear_modulus_in_GPa": 10, "Young's_modulus_in_GPa": 28}, "notes_on_the_results": {"notes": ["Elastic constants in GPa (atoms relaxed under strains of about 2%, x along a and y in the plane of a and b): C₁₁ = 62.1, C₁₂ = 38.1, C₁₃ = 24.8, C₃₃ = 33.3, C₄₄ = 8.5.", "A polycrystal, by Hill's mean: bulk modulus 34.1 GPa, shear modulus 10.1 GPa, Young's modulus 27.7 GPa, Poisson's ratio 0.36."]}, "run_times": {"this_calculation": ["Our DFT code, revPBE relaxation in a fixed cell for the elastic constants, 2 runs (2 atoms, 10,206 k-points, 1 step): 4 s each on 4 vCPUs (AMD EPYC).", "Our DFT code, revPBE relaxation in a fixed cell for the elastic constants, 2 runs (2 atoms, 10,206 k-points): 17 s (4 steps) and 26 s (5 steps) on 16 vCPUs (AMD EPYC).", "Together these used 12 vCPU-minutes."]}}